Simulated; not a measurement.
{"formula": "Y3Zn2Ga4", "space_group": "C2/m", "property": "orbital make-up of the electronic states", "method": {"name": "r²SCAN, with Löwdin's projections of the states", "program": "our DFT code", "known_error": "In our tests on 61 crystals, our DFT code and VASP agreed within 0.05 eV on a centre and 1 point on a share nine times in ten, but another choice of orbitals often changes a share by 10 to 60% of itself, and typically moves a centre by 0.1 eV, or by 0.3 for an early metal's d and 0.7 for a metal's p."}, "notes": ["Our DFT code projects the states on free atoms' orbitals, made orthogonal by Löwdin's method, and our own script averages over energy, so counts and shares are approximate.", "A shell's centre is the mean energy of the middle 80% of its filled states, over all its element's atoms, and its marks are the means around their 10% and 90% points. Its count includes its share of the bonds, so a formally empty shell has one too.", "In our tests against measurement (in arXiv:1505.05245 and arXiv:2007.11150), r²SCAN put the d states of Zn and Cd 1.6 to 3.2 eV too high.", "Energies are from the Fermi level, and states are counted down to −17 eV. A shell may have gaps between its marks, so its centre is a mean and needn't be a level. Weight in a distant band can pull a mark far out, and the centre too.", "Densities of states are of both spins, and are converged to about 5%, except beside narrow peaks and in dips. Those at the Fermi level are averaged over about 0.1 eV, so beside a steep edge they take in its tail.", "The rest of the states lies in shells that aren't named, such as most elements' outer s, or in no orbital, as between the atoms. Most metals' empty p shells aren't projected on, so their neighbours' counts and shares take in part of that weight.", "The d shell of Y is wide enough to take in part of the neighbours' states, so its weight in the filled states and at the Fermi level can be too high."], "structure": {"cell": {"a": 10.623, "b": 4.31, "c": 8.367, "beta": 108.23}, "sites": [["Y", "2a", 0, 0, 0], ["Y", "4i", 0.3341, 0, 0.3321], ["Zn", "4i", 0.3887, 0, 0.7201], ["Ga", "4i", 0.0652, 0, 0.3984], ["Ga", "4i", 0.2907, 0, 0.9544]], "relaxed_in": "r²SCAN", "starting_structure": "a calculated one from the Alexandria database"}, "values": {"filled_shells": {"Y 4d": {"electrons_per_atom": 2.2, "centre_eV": -2.15, "lower_mark_eV": -6.7, "upper_mark_eV": -0.3}, "Zn 3d": {"electrons_per_atom": 9.9, "centre_eV": -7.53, "lower_mark_eV": -7.8, "upper_mark_eV": -7.2}, "Ga 4s": {"electrons_per_atom": 1.1, "centre_eV": -6.86, "lower_mark_eV": -8.9, "upper_mark_eV": -3.1}, "Ga 4p": {"electrons_per_atom": 2.6, "centre_eV": -2.53, "lower_mark_eV": -6.5, "upper_mark_eV": -0.7}}, "states_at_the_fermi_level_per_eV_per_atom": 0.46, "mean_states_per_eV_per_atom_in_ranges_from_the_fermi_level": {"−1.5 to 0 eV": 0.54, "−0.3 to 0 eV": 0.45, "0 to 0.3 eV": 0.45, "0 to 1.5 eV": 0.37}, "shares_at_the_fermi_level_percent": {"Y 4d": 63, "Ga 4p": 27, "Ga 4s": 1, "Zn 3d": 1, "the rest": 7}, "states_at_the_fermi_level_per_eV_per_atom_of_its_element": {"Y 4d": 0.88, "Zn 3d": 0.017, "Ga 4s": 0.013, "Ga 4p": 0.29}}, "ground_state": {"method": "r²SCAN", "program": "our DFT code", "energy_above_hull_meV_per_atom": 24, "magnetic_order": "none"}, "notes_on_the_results": {"notes": ["Within 1.5 eV of the Fermi level the density of states, per eV and atom and averaged over about 0.1 eV, is highest (0.61) at −1.40 eV. It stays above half of that from −2.73 to +1.23 eV, which reaches beyond those 1.5 eV. Within 1.5 eV of the Fermi level it is lowest (0.18) at the upper end of that range."]}, "run_times": {"this_property": ["Our DFT code, r²SCAN single point with density of states (9 atoms, 405 k-points, 2,601-point k-mesh for the density of states): 40 s on 16 vCPUs (AMD EPYC)."]}}